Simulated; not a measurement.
{"formula": "BaPt2Sn", "space_group": "Pmmn", "property": "Mössbauer parameters", "of": {"nucleus": "119Sn"}, "method": {"name": "r²SCAN", "program": "dft", "known_error": "In our tests its isomer shifts missed 27 measured ones by 0.12 mm/s on average, and its splittings were typically a quarter off, and too large for tin(II)."}, "notes": ["The parameters are for atoms at rest. Velocities are for the γ ray of 23.87 keV. The splitting has the sign of eQVzz, for the excited level's tabulated quadrupole moment Q of −132 mb (Stone, IAEA, INDC(NDS)-0833, 2021).", "The isomer shift is against CaSnO₃ or SnO₂, from the density at the nucleus by a straight line that is fitted to the measured shifts of 27 sites. How well it ranks similar crystals hasn't been tested.", "Spin–orbit coupling is left out, which can move the gradients at and beside Pt and Sn. In our tests it moved some heavy elements' by next to nothing, and Bi's in Bi₂Se₃ by over half."], "structure": {"origin_choice": 2, "cell": {"a": 4.629, "b": 7.298, "c": 6.143}, "sites": [["Ba", "2a", 0.25, 0.25, 0.1341], ["Pt", "4e", 0.25, 0.0563, 0.6152], ["Sn", "2b", 0.25, 0.75, 0.3661]], "relaxed_in": "r²SCAN", "starting_structure": "a guess, made by putting other elements into a known structure and scaling its cell"}, "values": {"sites": {"Sn": {"isomer_shift_mm_per_s": 1.48, "quadrupole_splitting_mm_per_s": -0.81, "Vzz_1e21_V_per_m2": 9.53, "asymmetry": 0.44, "Vzz_axis": "along c"}}}, "ground_state": {"method": "r²SCAN", "program": "dft", "energy_above_hull_meV_per_atom": 46, "magnetic_order": "none"}, "notes_on_the_results": {"notes": ["By Löwdin's projections, Sn's valence shell holds 1.36 s and 2.88 p electrons, of which the p orbital along the axis of Vzz holds 0.94 electrons, and the two across it 0.97 each on average. These counts move charge from anions to cations, so they compare only between sites with like neighbours, and to about 0.03 electron. In our tests an imbalance of under 0.2 electron followed the gradient poorly. In a few test crystals an s electron was worth about +3.6 mm/s of shift, and a p electron −0.4.", "The remaining notes are on the crystal's structure and ground state.", "Another structure of this formula, one from Alexandria in space group Pnma, lies 20 meV per atom below the crystal."]}, "run_times": {"this_property": ["r²SCAN single point with electric field gradients, 2 runs (8 atoms): 16 s (924 k-points) and 24 s (1,872 k-points) on 16 vCPUs (AMD EPYC).", "r²SCAN single point (8 atoms, 420 k-points): 38 s on 4 vCPUs (Intel Xeon).", "Together these used 13 vCPU-minutes."]}}